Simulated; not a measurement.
{"formula": "Rb6Si2O7", "space_group": "P2_1/c", "property": "band gap", "method": {"name": "HSE06, without phonons or spin–orbit coupling, but for the values that name the coupling", "program": "dft"}, "values": {"band_gap_eV": 4.84, "gap_type": "direct", "valence_top_at": "Γ", "conduction_bottom_at": "Γ", "least_direct_gap_eV": 4.84, "band_gap_with_spin_orbit_eV": 4.84}, "structure": {"cell": {"a": 6.755, "b": 9.21, "c": 11.32, "beta": 125.57}, "sites": [["Rb", "4e", 0.1089, 0.2226, 0.2239], ["Rb", "4e", 0.293, 0.5257, 0.0458], ["Rb", "4e", 0.4801, 0.1477, 0.0915], ["Si", "4e", 0.1666, 0.6316, 0.6234], ["O", "2a", 0, 0, 0], ["O", "4e", 0.0039, 0.2234, 0.4346], ["O", "4e", 0.2296, 0.5779, 0.7789], ["O", "4e", 0.4116, 0.6555, 0.6288]], "relaxed_in": "r²SCAN", "starting_structure": "a measured one from the Crystallography Open Database"}, "ground_state": {"method": "r²SCAN", "program": "dft", "energy_above_hull_meV_per_atom": 0, "band_gap_eV": 3.89, "magnetic_order": "none"}, "notes_on_the_results": {"notes": ["Spin–orbit coupling doesn't change the gap in r²SCAN on this structure, and so is taken not to change HSE06's."], "on_the_method": {"known_error": "In our tests on crystals other than halides to which it gave 4 to 6 eV, HSE06 missed 14 measured band gaps by 0.4 eV on average, nearly always too narrow, and 28 edges of absorption by as much, either way."}}, "run_times": {"this_property": ["HSE06 single point with band energies (30 atoms, 12 k-points, bands at 6 k-points): 37 s on 16 vCPUs (AMD EPYC).", "r²SCAN+SOC single point with band energies (30 atoms, 16 k-points, with a search for the band edges over many further k-points): 30 s on 16 vCPUs (AMD EPYC).", "Together these used 18 vCPU-minutes.", "Of these, the runs added for a study of the band edges with spin–orbit coupling (methods run: r²SCAN+SOC) used 8.0 vCPU-minutes.", "A calculation may also rest on runs that weren't added for it."]}}